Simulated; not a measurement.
{"formula": "Nb5Ga3", "space_group": "I4/mcm", "property": "relaxed structure and ground state", "method": {"name": "PBE", "program": "dft", "in_general": "The crystal is relaxed with density functional theory in a plane-wave PAW code, using PBE, a GGA functional, with spin. DFT starts from a learned potential's guess (PET-MAD or PET-OMat) where that lies near the starting structure, and from the starting structure too where the guess goes far. A few collinear magnetic orders are tried wherever a moment survives, and the relaxation keeps the starting symmetry unless such an order lowers it. All this is at 0 K, for perfectly ordered crystals, without zero-point energy, spin–orbit coupling, a Hubbard U or long-range dispersion forces."}, "values": {"volume_Å3_per_atom": 17.02, "density_g_per_cm3": 8.22, "formation_energy_eV_per_atom": -0.336, "band_gap_eV": 0.0, "magnetic_order": "none"}, "structure": {"cell": {"a": 10.355, "c": 5.079}, "sites": [["Nb", "4b", 0, 0.5, 0.25], ["Nb", "16k", 0.0759, 0.2213, 0], ["Ga", "4a", 0, 0, 0.25], ["Ga", "8h", 0.1654, 0.6654, 0]], "relaxed_in": "PBE", "starting_structure": "a calculated one from the Alexandria database", "before_relaxation": {"space_group": "I4/mcm", "cell": {"a": 10.311, "c": 5.068}, "sites": [["Nb", "4b", 0, 0.5, 0.25], ["Nb", "16k", 0.0754, 0.2207, 0], ["Ga", "4a", 0, 0, 0.25], ["Ga", "8h", 0.1652, 0.6652, 0]]}}, "notes_on_the_results": {"notes": ["Relaxed Nb₅Ga₃: space group I4/mcm, 16 atoms in the primitive cell, 17.02 Å³ per atom, 8.22 g/cm³", "Neighbours: Nb1 has 10 Nb (2 at 2.54 and 8 at 3.25 Å) and 4 Ga at 2.74 Å. Nb2 has 6 Ga (3 at 2.74, 1 at 2.76 and 2 at 2.95 Å) and 9 Nb at 2.97 to 3.43 Å. Ga1 has 2 Ga at 2.54 Å and 8 Nb at 2.74 Å. Ga2 has 10 Nb (4 at 2.74, 2 at 2.76 and 4 at 2.95 Å).", "Formation energy: −0.336 eV per atom, from bcc Nb (space group Im-3m) and α-Ga (space group Cmce).", "Magnetism: no moments. No lower state came from starting with parallel or opposed spins.", "Band gap (PBE): none, so it is a metal. The density of states at the Fermi level, averaged over about 0.1 eV, is 0.61 per eV per atom."]}, "run_times": {"this_calculation": ["The learned potential PET-MAD, first guess at the structure, which DFT may not use (16 atoms): 9 s on 4 vCPUs (Intel Xeon).", "PBE single point, 9 runs (16 atoms): from 7 s (160 k-points, light settings) to 21 s (160 k-points, spin-polarised, light settings) on 4 vCPUs (AMD EPYC), summing to 2.3 min.", "PBE single point, 2 runs (32 atoms, 80 k-points, spin-polarised, light settings): 17 s each on 16 vCPUs (AMD EPYC).", "PBE relaxation (16 atoms, 160 k-points, 5 steps): 9 s on 16 vCPUs (AMD EPYC).", "PBE single point with band energies (16 atoms, 160 k-points, bands at 129 k-points): 9 s on 16 vCPUs (AMD EPYC).", "Together these used 24 vCPU-minutes."]}}